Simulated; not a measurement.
{"formula": "CsIn(HPO4)2", "space_group": "P-1", "property": "infrared spectrum", "method": {"name": "r²SCAN, from the harmonic vibrations at Γ and the Born charges", "program": "dft", "known_error": "In our tests of r²SCAN on 200 measured infrared and Raman lines of 41 crystals, half of the frequencies were within 1.6% and nine in ten within 7%, soft ones worst, but no intensity was compared with a measurement."}, "notes": ["By symmetry, the optical modes are 60Ag, seen in Raman spectra alone; and 63Au, seen in infrared spectra alone.", "Only a few kinds of bond are examined in naming a mode's motion, so it may also stretch others.", "The lines are at their harmonic, transverse frequencies. Stability away from Γ wasn't calculated. Intensities are areas, averaged over directions and for a mole of the formula as it's written. A relative one has the largest as 100, and is null where symmetry forbids the line. Only the main shares of the kinetic energy are given.", "The remaining notes are on the crystal's structure and ground state.", "The gap in r²SCAN is typically 20 to 30% too narrow, by our tests."], "caution": "Some of these results are doubtful; see the notes after them.", "values": {"infrared_active_lines": 63, "strongest_line_cm-1": 3188, "its_intensity_km_per_mol": 1979, "total_intensity_km_per_mol": 12324, "highest_polar_longitudinal_frequency_cm-1": 3271, "lines": [{"frequency_cm-1": 37, "symmetry": "Au", "relative_intensity": 0, "raman_active": false, "kinetic_energy": "Cs 93%"}, {"frequency_cm-1": 42, "symmetry": "Au", "relative_intensity": 0, "raman_active": false, "kinetic_energy": "Cs 83%"}, {"frequency_cm-1": 45, "symmetry": "Ag", "relative_intensity": null, "raman_active": true, "kinetic_energy": "Cs 98%"}, {"frequency_cm-1": 46, "symmetry": "Au", "relative_intensity": 0, "raman_active": false, "kinetic_energy": "Cs 62%, O 19%"}, {"frequency_cm-1": 49, "symmetry": "Ag", "relative_intensity": null, "raman_active": true, "kinetic_energy": "Cs 95%"}, {"frequency_cm-1": 56, "symmetry": "Au", "relative_intensity": 0, "raman_active": false, "kinetic_energy": "Cs 83%"}, {"frequency_cm-1": 68, "symmetry": "Ag", "relative_intensity": null, "raman_active": true, "kinetic_energy": "Cs 89%"}, {"frequency_cm-1": 71, "symmetry": "Au", "relative_intensity": 0, "raman_active": false, "kinetic_energy": "O 48%, In 27%, Cs 22%"}, {"frequency_cm-1": 82, "symmetry": "Au", "relative_intensity": 0, "raman_active": false, "kinetic_energy": "Cs 73%"}, {"frequency_cm-1": 88, "symmetry": "Ag", "relative_intensity": null, "raman_active": true, "kinetic_energy": "In 45%, O 43%"}, {"frequency_cm-1": 88, "symmetry": "Au", "relative_intensity": 0, "raman_active": false, "kinetic_energy": "Cs 67%, O 18%"}, {"frequency_cm-1": 89, "symmetry": "Ag", "relative_intensity": null, "raman_active": true, "kinetic_energy": "O 79%", "motion": "turns HPO₄ groups"}, {"frequency_cm-1": 100, "symmetry": "Au", "relative_intensity": 0, "raman_active": false, "kinetic_energy": "O 60%, In 25%"}, {"frequency_cm-1": 102, "symmetry": "Ag", "relative_intensity": null, "raman_active": true, "kinetic_energy": "O 66%, P 20%", "motion": "shifts HPO₄ groups"}, {"frequency_cm-1": 109, "symmetry": "Ag", "relative_intensity": null, "raman_active": true, "kinetic_energy": "O 65%, In 19%"}, {"frequency_cm-1": 113, "symmetry": "Au", "relative_intensity": 0, "raman_active": false, "kinetic_energy": "O 77%"}, {"frequency_cm-1": 119, "symmetry": "Ag", "relative_intensity": null, "raman_active": true, "kinetic_energy": "O 60%, In 29%"}, {"frequency_cm-1": 120, "symmetry": "Au", "relative_intensity": 0, "raman_active": false, "kinetic_energy": "O 64%, P 17%, In 16%"}, {"frequency_cm-1": 124, "symmetry": "Ag", "relative_intensity": null, "raman_active": true, "kinetic_energy": "O 77%, P 19%", "motion": "shifts HPO₄ groups"}, {"frequency_cm-1": 128, "symmetry": "Au", "relative_intensity": 1, "raman_active": false, "kinetic_energy": "O 59%, In 23%, P 16%"}, {"frequency_cm-1": 133, "symmetry": "Au", "relative_intensity": 1, "raman_active": false, "kinetic_energy": "O 69%, In 17%"}, {"frequency_cm-1": 135, "symmetry": "Ag", "relative_intensity": null, "raman_active": true, "kinetic_energy": "O 66%, P 19%", "motion": "shifts HPO₄ groups"}, {"frequency_cm-1": 141, "symmetry": "Au", "relative_intensity": 1, "raman_active": false, "kinetic_energy": "O 71%, In 17%"}, {"frequency_cm-1": 141, "symmetry": "Ag", "relative_intensity": null, "raman_active": true, "kinetic_energy": "O 44%, In 43%"}, {"frequency_cm-1": 150, "symmetry": "Ag", "relative_intensity": null, "raman_active": true, "kinetic_energy": "O 87%", "motion": "turns HPO₄ groups"}, {"frequency_cm-1": 155, "symmetry": "Au", "relative_intensity": 5, "raman_active": false, "kinetic_energy": "O 72%, In 20%"}, {"frequency_cm-1": 157, "symmetry": "Ag", "relative_intensity": null, "raman_active": true, "kinetic_energy": "O 65%, P 17%, In 17%", "motion": "shifts HPO₄ groups"}, {"frequency_cm-1": 160, "symmetry": "Au", "relative_intensity": 0, "raman_active": false, "kinetic_energy": "O 70%, P 15%"}, {"frequency_cm-1": 165, "symmetry": "Au", "relative_intensity": 1, "raman_active": false, "kinetic_energy": "O 45%, In 38%"}, {"frequency_cm-1": 168, "symmetry": "Ag", "relative_intensity": null, "raman_active": true, "kinetic_energy": "O 79%"}, {"frequency_cm-1": 172, "symmetry": "Au", "relative_intensity": 3, "raman_active": false, "kinetic_energy": "O 46%, In 43%"}, {"frequency_cm-1": 174, "symmetry": "Ag", "relative_intensity": null, "raman_active": true, "kinetic_energy": "O 79%, P 18%", "motion": "shifts HPO₄ groups"}, {"frequency_cm-1": 181, "symmetry": "Ag", "relative_intensity": null, "raman_active": true, "kinetic_energy": "O 81%"}, {"frequency_cm-1": 197, "symmetry": "Ag", "relative_intensity": null, "raman_active": true, "kinetic_energy": "O 73%, P 18%"}, {"frequency_cm-1": 197, "symmetry": "Au", "relative_intensity": 2, "raman_active": false, "kinetic_energy": "O 70%, In 22%"}, {"frequency_cm-1": 197, "symmetry": "Au", "relative_intensity": 2, "raman_active": false, "kinetic_energy": "O 68%, In 25%"}, {"frequency_cm-1": 211, "symmetry": "Au", "relative_intensity": 3, "raman_active": false, "kinetic_energy": "O 77%, In 17%", "motion": "turns HPO₄ groups"}, {"frequency_cm-1": 215, "symmetry": "Ag", "relative_intensity": null, "raman_active": true, "kinetic_energy": "O 84%", "motion": "turns HPO₄ groups"}, {"frequency_cm-1": 222, "symmetry": "Au", "relative_intensity": 0, "raman_active": false, "kinetic_energy": "O 71%, In 17%"}, {"frequency_cm-1": 223, "symmetry": "Ag", "relative_intensity": null, "raman_active": true, "kinetic_energy": "O 88%", "motion": "turns HPO₄ groups"}, {"frequency_cm-1": 231, "symmetry": "Au", "relative_intensity": 1, "raman_active": false, "kinetic_energy": "O 78%", "motion": "turns HPO₄ groups"}, {"frequency_cm-1": 238, "symmetry": "Ag", "relative_intensity": null, "raman_active": true, "kinetic_energy": "O 80%"}, {"frequency_cm-1": 250, "symmetry": "Au", "relative_intensity": 2, "raman_active": false, "kinetic_energy": "O 64%, In 22%"}, {"frequency_cm-1": 259, "symmetry": "Au", "relative_intensity": 8, "raman_active": false, "kinetic_energy": "O 60%, In 31%"}, {"frequency_cm-1": 266, "symmetry": "Ag", "relative_intensity": null, "raman_active": true, "kinetic_energy": "O 63%, In 25%"}, {"frequency_cm-1": 278, "symmetry": "Ag", "relative_intensity": null, "raman_active": true, "kinetic_energy": "O 74%, P 16%"}, {"frequency_cm-1": 280, "symmetry": "Au", "relative_intensity": 4, "raman_active": false, "kinetic_energy": "O 61%, In 21%, P 17%"}, {"frequency_cm-1": 288, "symmetry": "Ag", "relative_intensity": null, "raman_active": true, "kinetic_energy": "O 62%, In 18%, P 18%"}, {"frequency_cm-1": 289, "symmetry": "Au", "relative_intensity": 0, "raman_active": false, "kinetic_energy": "O 58%, P 21%, In 20%"}, {"frequency_cm-1": 321, "symmetry": "Ag", "relative_intensity": null, "raman_active": true, "kinetic_energy": "O 76%, P 16%", "motion": "stretches In–O"}, {"frequency_cm-1": 332, "symmetry": "Au", "relative_intensity": 8, "raman_active": false, "kinetic_energy": "O 76%", "motion": "stretches In–O"}, {"frequency_cm-1": 370, "symmetry": "Au", "relative_intensity": 1, "raman_active": false, "kinetic_energy": "O 96%", "motion": "bends HPO₄ groups"}, {"frequency_cm-1": 375, "symmetry": "Ag", "relative_intensity": null, "raman_active": true, "kinetic_energy": "O 97%", "motion": "bends HPO₄ groups"}, {"frequency_cm-1": 381, "symmetry": "Ag", "relative_intensity": null, "raman_active": true, "kinetic_energy": "O 97%", "motion": "bends HPO₄ groups"}, {"frequency_cm-1": 388, "symmetry": "Au", "relative_intensity": 1, "raman_active": false, "kinetic_energy": "O 97%", "motion": "bends HPO₄ groups"}, {"frequency_cm-1": 391, "symmetry": "Au", "relative_intensity": 0, "raman_active": false, "kinetic_energy": "O 92%", "motion": "bends HPO₄ groups"}, {"frequency_cm-1": 398, "symmetry": "Ag", "relative_intensity": null, "raman_active": true, "kinetic_energy": "O 96%", "motion": "bends HPO₄ groups"}, {"frequency_cm-1": 402, "symmetry": "Au", "relative_intensity": 0, "raman_active": false, "kinetic_energy": "O 94%", "motion": "bends HPO₄ groups"}, {"frequency_cm-1": 405, "symmetry": "Ag", "relative_intensity": null, "raman_active": true, "kinetic_energy": "O 94%", "motion": "bends HPO₄ groups"}, {"frequency_cm-1": 424, "symmetry": "Au", "relative_intensity": 1, "raman_active": false, "kinetic_energy": "O 94%", "motion": "bends HPO₄ groups"}, {"frequency_cm-1": 425, "symmetry": "Ag", "relative_intensity": null, "raman_active": true, "kinetic_energy": "O 94%", "motion": "bends HPO₄ groups"}, {"frequency_cm-1": 443, "symmetry": "Au", "relative_intensity": 0, "raman_active": false, "kinetic_energy": "O 91%", "motion": "bends HPO₄ groups"}, {"frequency_cm-1": 452, "symmetry": "Ag", "relative_intensity": null, "raman_active": true, "kinetic_energy": "O 92%", "motion": "bends HPO₄ groups"}, {"frequency_cm-1": 506, "symmetry": "Au", "relative_intensity": 11, "raman_active": false, "kinetic_energy": "O 74%, P 24%", "motion": "bends HPO₄ groups"}, {"frequency_cm-1": 508, "symmetry": "Ag", "relative_intensity": null, "raman_active": true, "kinetic_energy": "O 74%, P 23%", "motion": "bends HPO₄ groups"}, {"frequency_cm-1": 520, "symmetry": "Au", "relative_intensity": 2, "raman_active": false, "kinetic_energy": "O 71%, P 25%", "motion": "bends HPO₄ groups"}, {"frequency_cm-1": 525, "symmetry": "Ag", "relative_intensity": null, "raman_active": true, "kinetic_energy": "O 71%, P 25%", "motion": "bends HPO₄ groups"}, {"frequency_cm-1": 532, "symmetry": "Au", "relative_intensity": 1, "raman_active": false, "kinetic_energy": "O 68%, P 29%", "motion": "bends HPO₄ groups"}, {"frequency_cm-1": 532, "symmetry": "Ag", "relative_intensity": null, "raman_active": true, "kinetic_energy": "O 75%, P 24%", "motion": "bends HPO₄ groups"}, {"frequency_cm-1": 535, "symmetry": "Au", "relative_intensity": 3, "raman_active": false, "kinetic_energy": "O 69%, P 26%", "motion": "bends HPO₄ groups"}, {"frequency_cm-1": 544, "symmetry": "Ag", "relative_intensity": null, "raman_active": true, "kinetic_energy": "O 70%, P 27%", "motion": "bends HPO₄ groups"}, {"frequency_cm-1": 546, "symmetry": "Au", "relative_intensity": 3, "raman_active": false, "kinetic_energy": "O 75%, P 20%", "motion": "bends HPO₄ groups"}, {"frequency_cm-1": 551, "symmetry": "Ag", "relative_intensity": null, "raman_active": true, "kinetic_energy": "O 75%, P 23%", "motion": "bends HPO₄ groups"}, {"frequency_cm-1": 557, "symmetry": "Ag", "relative_intensity": null, "raman_active": true, "kinetic_energy": "O 78%, P 17%", "motion": "bends HPO₄ groups"}, {"frequency_cm-1": 558, "symmetry": "Au", "relative_intensity": 7, "raman_active": false, "kinetic_energy": "O 77%, P 19%", "motion": "bends HPO₄ groups"}, {"frequency_cm-1": 567, "symmetry": "Au", "relative_intensity": 2, "raman_active": false, "kinetic_energy": "O 65%, P 30%", "motion": "bends HPO₄ groups"}, {"frequency_cm-1": 569, "symmetry": "Ag", "relative_intensity": null, "raman_active": true, "kinetic_energy": "O 69%, P 27%", "motion": "bends HPO₄ groups"}, {"frequency_cm-1": 575, "symmetry": "Au", "relative_intensity": 2, "raman_active": false, "kinetic_energy": "O 74%, P 23%", "motion": "bends HPO₄ groups"}, {"frequency_cm-1": 576, "symmetry": "Ag", "relative_intensity": null, "raman_active": true, "kinetic_energy": "O 76%, P 22%", "motion": "bends HPO₄ groups"}, {"frequency_cm-1": 590, "symmetry": "Ag", "relative_intensity": null, "raman_active": true, "kinetic_energy": "O 70%, P 23%", "motion": "bends HPO₄ groups"}, {"frequency_cm-1": 594, "symmetry": "Au", "relative_intensity": 4, "raman_active": false, "kinetic_energy": "O 73%, P 22%", "motion": "bends HPO₄ groups"}, {"frequency_cm-1": 710, "symmetry": "Ag", "relative_intensity": null, "raman_active": true, "kinetic_energy": "H 90%", "motion": "bends HPO₄ groups"}, {"frequency_cm-1": 710, "symmetry": "Au", "relative_intensity": 2, "raman_active": false, "kinetic_energy": "H 89%", "motion": "bends HPO₄ groups"}, {"frequency_cm-1": 772, "symmetry": "Au", "relative_intensity": 6, "raman_active": false, "kinetic_energy": "H 91%", "motion": "bends HPO₄ groups"}, {"frequency_cm-1": 774, "symmetry": "Ag", "relative_intensity": null, "raman_active": true, "kinetic_energy": "H 90%", "motion": "bends HPO₄ groups"}, {"frequency_cm-1": 785, "symmetry": "Au", "relative_intensity": 3, "raman_active": false, "kinetic_energy": "H 97%", "motion": "bends HPO₄ groups"}, {"frequency_cm-1": 790, "symmetry": "Ag", "relative_intensity": null, "raman_active": true, "kinetic_energy": "H 94%", "motion": "bends HPO₄ groups"}, {"frequency_cm-1": 869, "symmetry": "Ag", "relative_intensity": null, "raman_active": true, "kinetic_energy": "O 70%, P 28%", "motion": "stretches P–O"}, {"frequency_cm-1": 869, "symmetry": "Au", "relative_intensity": 19, "raman_active": false, "kinetic_energy": "O 70%, P 29%", "motion": "stretches P–O"}, {"frequency_cm-1": 898, "symmetry": "Au", "relative_intensity": 9, "raman_active": false, "kinetic_energy": "O 72%, P 26%", "motion": "stretches P–O"}, {"frequency_cm-1": 904, "symmetry": "Ag", "relative_intensity": null, "raman_active": true, "kinetic_energy": "O 74%, P 24%", "motion": "stretches P–O"}, {"frequency_cm-1": 905, "symmetry": "Ag", "relative_intensity": null, "raman_active": true, "kinetic_energy": "O 70%, P 28%", "motion": "stretches P–O"}, {"frequency_cm-1": 907, "symmetry": "Au", "relative_intensity": 7, "raman_active": false, "kinetic_energy": "O 71%, P 26%", "motion": "stretches P–O"}, {"frequency_cm-1": 982, "symmetry": "Au", "relative_intensity": 7, "raman_active": false, "kinetic_energy": "O 76%, P 24%", "motion": "stretches P–O"}, {"frequency_cm-1": 983, "symmetry": "Ag", "relative_intensity": null, "raman_active": true, "kinetic_energy": "O 74%, P 25%", "motion": "stretches P–O"}, {"frequency_cm-1": 999, "symmetry": "Au", "relative_intensity": 20, "raman_active": false, "kinetic_energy": "O 81%, P 18%", "motion": "stretches P–O"}, {"frequency_cm-1": 1005, "symmetry": "Ag", "relative_intensity": null, "raman_active": true, "kinetic_energy": "O 76%, P 22%", "motion": "stretches P–O"}, {"frequency_cm-1": 1020, "symmetry": "Au", "relative_intensity": 0, "raman_active": false, "kinetic_energy": "O 76%, P 24%", "motion": "stretches P–O"}, {"frequency_cm-1": 1024, "symmetry": "Ag", "relative_intensity": null, "raman_active": true, "kinetic_energy": "O 74%, P 26%", "motion": "stretches P–O"}, {"frequency_cm-1": 1030, "symmetry": "Ag", "relative_intensity": null, "raman_active": true, "kinetic_energy": "O 61%, P 39%", "motion": "stretches P–O antisymmetrically"}, {"frequency_cm-1": 1034, "symmetry": "Au", "relative_intensity": 78, "raman_active": false, "kinetic_energy": "O 59%, P 38%", "motion": "stretches P–O antisymmetrically"}, {"frequency_cm-1": 1060, "symmetry": "Ag", "relative_intensity": null, "raman_active": true, "kinetic_energy": "O 69%, P 25%", "motion": "stretches P–O"}, {"frequency_cm-1": 1069, "symmetry": "Ag", "relative_intensity": null, "raman_active": true, "kinetic_energy": "O 54%, P 30%, H 16%", "motion": "stretches P–O antisymmetrically"}, {"frequency_cm-1": 1070, "symmetry": "Au", "relative_intensity": 44, "raman_active": false, "kinetic_energy": "O 56%, P 38%", "motion": "stretches P–O antisymmetrically"}, {"frequency_cm-1": 1083, "symmetry": "Au", "relative_intensity": 21, "raman_active": false, "kinetic_energy": "O 62%, P 26%", "motion": "stretches P–O antisymmetrically"}, {"frequency_cm-1": 1098, "symmetry": "Ag", "relative_intensity": null, "raman_active": true, "kinetic_energy": "O 59%, P 40%", "motion": "stretches P–O antisymmetrically"}, {"frequency_cm-1": 1107, "symmetry": "Au", "relative_intensity": 7, "raman_active": false, "kinetic_energy": "O 62%, P 37%", "motion": "stretches P–O antisymmetrically"}, {"frequency_cm-1": 1128, "symmetry": "Au", "relative_intensity": 26, "raman_active": false, "kinetic_energy": "O 45%, P 28%, H 28%", "motion": "stretches P–O antisymmetrically"}, {"frequency_cm-1": 1135, "symmetry": "Ag", "relative_intensity": null, "raman_active": true, "kinetic_energy": "O 48%, P 30%, H 23%", "motion": "stretches P–O antisymmetrically"}, {"frequency_cm-1": 1142, "symmetry": "Au", "relative_intensity": 3, "raman_active": false, "kinetic_energy": "H 39%, O 37%, P 24%", "motion": "stretches P–O antisymmetrically"}, {"frequency_cm-1": 1146, "symmetry": "Ag", "relative_intensity": null, "raman_active": true, "kinetic_energy": "H 49%, O 31%, P 20%"}, {"frequency_cm-1": 1194, "symmetry": "Au", "relative_intensity": 24, "raman_active": false, "kinetic_energy": "O 50%, P 27%, H 23%", "motion": "stretches P–O antisymmetrically"}, {"frequency_cm-1": 1211, "symmetry": "Ag", "relative_intensity": null, "raman_active": true, "kinetic_energy": "O 56%, P 36%", "motion": "stretches P–O antisymmetrically"}, {"frequency_cm-1": 1255, "symmetry": "Ag", "relative_intensity": null, "raman_active": true, "kinetic_energy": "H 83%", "motion": "bends HPO₄ groups"}, {"frequency_cm-1": 1257, "symmetry": "Au", "relative_intensity": 15, "raman_active": false, "kinetic_energy": "H 77%", "motion": "bends HPO₄ groups"}, {"frequency_cm-1": 1337, "symmetry": "Ag", "relative_intensity": null, "raman_active": true, "kinetic_energy": "H 92%", "motion": "bends HPO₄ groups"}, {"frequency_cm-1": 1341, "symmetry": "Au", "relative_intensity": 7, "raman_active": false, "kinetic_energy": "H 90%", "motion": "bends HPO₄ groups"}, {"frequency_cm-1": 3072, "symmetry": "Au", "relative_intensity": 97, "raman_active": false, "kinetic_energy": "H 93%", "motion": "stretches O–H"}, {"frequency_cm-1": 3072, "symmetry": "Ag", "relative_intensity": null, "raman_active": true, "kinetic_energy": "H 93%", "motion": "stretches O–H"}, {"frequency_cm-1": 3187, "symmetry": "Ag", "relative_intensity": null, "raman_active": true, "kinetic_energy": "H 94%", "motion": "stretches O–H"}, {"frequency_cm-1": 3188, "symmetry": "Au", "relative_intensity": 100, "raman_active": false, "kinetic_energy": "H 94%", "motion": "stretches O–H"}, {"frequency_cm-1": 3252, "symmetry": "Ag", "relative_intensity": null, "raman_active": true, "kinetic_energy": "H 94%", "motion": "stretches O–H"}, {"frequency_cm-1": 3253, "symmetry": "Au", "relative_intensity": 40, "raman_active": false, "kinetic_energy": "H 94%", "motion": "stretches O–H"}]}, "structure": {"cell": {"a": 7.411, "b": 9.13, "c": 9.836, "alpha": 65.46, "beta": 70.35, "gamma": 69.65}, "sites": [["Cs", "1a", 0, 0, 0], ["Cs", "2i", 0.1313, 0.1674, 0.5301], ["In", "1h", 0.5, 0.5, 0.5], ["In", "2i", 0.2982, 0.2834, 0.0501], ["H", "2i", 0.1155, 0.7299, 0.7438], ["H", "2i", 0.2292, 0.5443, 0.2814], ["H", "2i", 0.4339, 0.958, 0.7728], ["P", "2i", 0.0453, 0.4479, 0.7752], ["P", "2i", 0.409, 0.8796, 0.2331], ["P", "2i", 0.4092, 0.6546, 0.7833], ["O", "2i", 0.0559, 0.3772, 0.2144], ["O", "2i", 0.0974, 0.3195, 0.9238], ["O", "2i", 0.1034, 0.6194, 0.2549], ["O", "2i", 0.223, 0.7843, 0.7192], ["O", "2i", 0.2183, 0.4593, 0.6373], ["O", "2i", 0.2453, 0.0418, 0.2113], ["O", "2i", 0.3361, 0.5271, 0.9306], ["O", "2i", 0.3466, 0.748, 0.3854], ["O", "2i", 0.4039, 0.0784, 0.7574], ["O", "2i", 0.4471, 0.419, 0.3399], ["O", "2i", 0.4616, 0.8209, 0.0978], ["O", "2i", 0.4923, 0.2367, 0.1946]], "relaxed_in": "r²SCAN", "starting_structure": "a calculated one from the Open Quantum Materials Database"}, "ground_state": {"method": "r²SCAN", "program": "dft", "energy_above_hull_meV_per_atom": 0, "magnetic_order": "none"}, "notes_on_the_results": {"notes": ["The second strongest line, at 3072 cm⁻¹, is 97% as strong as the strongest, so a small error could make them change places.", "The Born charges, as means over directions and each element's atoms, are 1.38 for Cs, 3.47 for In, 0.74 for H, 3.45 for P and −1.65 for O. A line's dipole needn't follow from the mean Born charges, since their principal values run from 1.06 to 1.73 for Cs, from 0.30 to 1.65 for H and from −3.00 to −0.88 for O.", "A proton lies in a short hydrogen bond, which harmonic vibrations describe poorly."]}, "run_times": {"this_property": ["r²SCAN DFPT Γ-point phonons, permittivity and Born charges with their ground state (42 atoms, 3×3×3 k-mesh, further k-points of its own for the field's response): 3.1 min on 16 vCPUs (Intel Xeon)."]}}